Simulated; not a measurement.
{"formula": "AmReH9", "space_group": "P6_3/mmc", "property": "effective masses", "method": {"name": "r²SCAN without spin–orbit coupling or phonons, as the bare bands' conductivity masses, averaged over each edge's carriers at 300 K", "program": "The DFT code and BoltzTraP2 26.3.1", "known_error": "We have no test on magnets or on f bands, whose masses depend strongly on the functional."}, "notes": ["A carrier's mass is the harmonic mean over directions.", "The distance to the next band is the least at one k-point, among the states within 0.1 eV of the edge.", "A density-of-states mass is that of one band with both spins which would hold as many carriers.", "Spin–orbit coupling splits a degenerate valence top, and can make the holes' density-of-states mass lighter.", "The moments are held in their order, which a real crystal may have lost at 300 K. Another order, even of nearly the same energy, can halve or double a heavy mass.", "In reality an actinide's 5f bands are much changed by spin–orbit coupling and by correlation, which are left out, so the figures for any edge that is made of them are only a rough guide.", "The remaining notes are on the crystal's structure and ground state.", "Nearly all the compounds of Am from which the hull is built are copies of like elements' compounds, so a missing competing phase is likelier than usual.", "A partly filled 5f shell has several states in r²SCAN, and a calculation can end in one that is up to 0.1 eV per atom above the lowest, with another gap and another ranking of the magnetic orders. In our tests against measurement, r²SCAN bound trivalent americium too weakly, by about 0.8 eV for each Am atom, and tetravalent by 0.4. So it can make americium divalent where it really isn't.", "The ground state's moments on americium are the spins alone, without the orbital moments that spin–orbit coupling brings. In trivalent americium, the usual kind, the orbital moment cancels the spin, so americium may really have no moment.", "r²SCAN puts the filled 5f levels of americium too high and the empty ones too low, so the real gap may be much wider than r²SCAN's.", "With spin–orbit coupling a gap in r²SCAN is usually too narrow, so it needn't be nearer the real one than the gap without.", "r²SCAN can choose the wrong magnetic order, or give one to a crystal that really has none."], "caution": "Some of these results are doubtful; see the notes after them.", "values": {"electron_mass_mₑ": 0.78, "electron_masses_by_direction_mₑ": {"in the ab plane": 1.0, "along c": 0.53}, "electron_density_of_states_mass_mₑ": 0.45, "effective_density_of_conduction_states_at_300_K_per_cm3": 7.5e+18, "conduction_bottom_at": "Γ", "distance_to_the_next_conduction_band_of_its_spin_eV": 0.98, "distance_to_the_conduction_bottom_of_the_other_spin_eV": 0.46, "hole_mass_mₑ": 1.8, "hole_masses_by_direction_mₑ": {"in the ab plane": 1.8, "along c": 1.9}, "hole_density_of_states_mass_mₑ": 1.5, "effective_density_of_valence_states_at_300_K_per_cm3": 4.8e+19, "valence_top_at": "Γ", "distance_to_the_next_valence_band_of_its_spin_eV": 0.0, "distance_to_the_valence_top_of_the_other_spin_eV": "over 3"}, "structure": {"cell": {"a": 4.905, "c": 9.033}, "sites": [["Am", "2a", 0, 0, 0], ["Re", "2c", "1/3", "2/3", 0.25], ["H", "6h", 0.1377, 0.2754, 0.25], ["H", "12k", 0.4758, 0.9516, 0.1171]], "relaxed_in": "r²SCAN", "starting_structure": "a guess, made by putting other elements into another crystal's structure, with its cell estimated from like compounds, by learned potentials and a fit to DFT's volumes"}, "ground_state": {"method": "r²SCAN", "program": "dft", "energy_above_hull_meV_per_atom": 0, "magnetic_order": "ferromagnetic", "kind_of_order_is_decided_in_this_method": false}, "notes_on_the_results": {"notes": ["Spin–orbit coupling, which is left out, takes much of r²SCAN's gap, so the real masses may be far from these, and even several times lighter.", "Holes, whose edge lies at Γ: 1.78 mₑ in the ab plane and 1.90 along c, with a harmonic mean of 1.82. Their density-of-states mass, that of one band with both spins which would hold as many carriers as all their valleys do, is 1.54 mₑ. Two bands of one spin meet at the edge, to within 5 meV. The other spin's edge lies about 3.26 eV lower.", "The gap of these bands, 0.31 eV, is well under HSE06's, 1.32, so their edges may be other states than the real ones, or have other shapes.", "The remaining notes are on the crystal's structure and ground state.", "The magnetic order is undecided, since the lowest states are too close to rank with confidence.", "The gap depends on the order: in r²SCAN and on the same k-points, another state, with opposed spins and no net moment, has a gap that is 0.33 eV wider."]}, "run_times": {"this_property": ["r²SCAN single point with band energies, 5 runs (22 atoms, 256 k-points, spin-polarised): from 12 s (bands at 49 k-points) to 40 s (bands at 320 k-points) on 16 vCPUs (Intel Xeon), summing to 2.0 min.", "BoltzTraP2, band interpolation and Boltzmann transport (22 atoms, 15 bands, 172 irreducible k-points): 11 s on 4 vCPUs (AMD EPYC).", "Together these used 32 vCPU-minutes."]}}